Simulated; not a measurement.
{"formula": "GeSe2", "space_group": "I-42d", "property": "quasiparticle band gap", "method": {"name": "G₀W₀ from r²SCAN, without phonons or spin–orbit coupling, but for the values that name the coupling", "program": "dft", "known_error": "In our tests on 44 semiconductors without heavy atoms, none an oxide, G₀W₀ from r²SCAN missed the measured band gap by 0.15 eV on average, and was more often too wide."}, "notes": ["For the gap with spin–orbit coupling, each band edge is moved as the coupling moves it in r²SCAN.", "Excitons absorb light below this gap: by some tens of meV in a covalent semiconductor, by up to several tenths of an eV in an oxide, and by 1 to 4 eV where molecular ions or separate groups, such as NO₂⁻ or VO₄³⁻, hold them.", "The DFT code gives the quasiparticle levels, and our own scripts extrapolate them in plane waves and k-points and interpolate them onto a denser mesh of k-points.", "Coordinates of k are in the reciprocal axes of the conventional cell."], "structure": {"cell": {"a": 5.798, "c": 9.629}, "sites": [["Ge", "4a", 0, 0, 0], ["Se", "8d", 0.2474, 0.25, 0.125]], "relaxed_in": "r²SCAN+rVV10", "starting_structure": "a calculated one from the Materials Project"}, "values": {"band_gap_eV": 2.77, "gap_type": "indirect", "valence_top_at": "Γ", "conduction_bottom_at": "zone-boundary point k = (0, 0, 1)", "least_direct_gap_eV": 3.0, "least_direct_gap_at": "Γ", "numerical_error_eV": 0.07, "quasiparticle_weight_at_valence_top": 0.76, "quasiparticle_weight_at_conduction_bottom": 0.78, "gap_between_the_same_states_in_r²SCAN_eV": 1.82, "gap_between_the_same_states_with_bare_exchange_eV": 7.9, "band_gap_with_spin_orbit_eV": 2.72, "least_direct_gap_with_spin_orbit_eV": 2.93}, "measured": ["Measured on GeSe2 (P21/c): band gap 2.5 eV (crystalline).", "Measured on GeSe2 (P21/c): band gap 2.74 eV (at an unstated temperature).", "Measured on GeSe2 (amorphous): optical gap 2.24 eV (298 K, approximate)."], "ground_state": {"method": "r²SCAN+rVV10", "program": "dft", "energy_above_hull_meV_per_atom": 0, "band_gap_eV": 1.8, "magnetic_order": "none"}, "notes_on_the_results": {"notes": ["G₀W₀ starts from r²SCAN without rVV10, whose gap on this structure is 1.82 eV.", "On 32 k-points, with the screening and the empty bands cut off at 100 eV, G₀W₀'s gap is an unconverged 2.67 eV. Extrapolating the mesh, from 16 and 32 points, changes that by +0.05 eV. Extrapolating the basis, by runs with harder PAW files and cutoffs of up to 260 eV on a coarser mesh, and by a remainder that is fitted to higher cutoffs in small cells, changes it by +0.05 eV. The numerical error is about ±0.07 eV, mostly from the basis."]}, "run_times": {"this_property": ["G₀W₀@r²SCAN quasiparticle energies with their ground state, 6 runs (6 atoms): from 29 s (4 k-points, 413 bands, 100 eV screening cutoff) to 7.7 min (4 k-points, 1,587 bands, 260 eV screening cutoff) on 4 vCPUs, summing to 14 min.", "r²SCAN+rVV10 single point with band energies, 2 runs (6 atoms, 75 k-points): 8 s (bands at 3 k-points) and 14 s (bands at 6 k-points) on 4 vCPUs (AMD EPYC).", "r²SCAN single point, 2 runs (6 atoms): 6 s (75 k-points) and 13 s (245 k-points) on 4 vCPUs (AMD EPYC).", "r²SCAN single point with band energies, 3 runs (6 atoms, 75 k-points): from 7 s (bands at 3 k-points) to 15 s (bands at 60 k-points) on 4 vCPUs, summing to 32 s.", "r²SCAN+SOC single point with band energies (6 atoms, 75 k-points, with a search for the band edges): 55 s on 16 vCPUs (Intel Xeon).", "Together these used 75 vCPU-minutes."]}}